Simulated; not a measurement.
{"formula": "PbSbF7", "space_group": "P-1", "property": "refractive index and optical absorption", "method": {"name": "r²SCAN+rVV10 by independent particles, moved to HSE06's gap, without excitons, local fields, phonons or spin–orbit coupling", "program": "dft", "known_error": "In our tests on 54 crystals with direct gaps over 1.2 eV, it missed the refractive index measured below the gap by 3% on average, while Abbe numbers were about a quarter too high, and absorption near the edge was often only half the measured."}, "notes": ["Local fields would lower the index and the absorption most for light polarised perpendicular to its chains. If p, d or f levels of Pb and Sb form a band edge, spin–orbit coupling mixes them, which can brighten a weak or forbidden transition, though not one that parity forbids, and can shrink the spread between polarisations.", "The onsets rest on HSE06's gap, which is too narrow in such halides, and leave out excitons, which lower a real edge and so take back part of that error. In our tests on five, that gap lay from 1.5 eV under the measured edge of absorption to 0.3 above it.", "In our tests on five halides of Tl or Pb, HSE06's gap with the coupling was 0.4 to 1.0 eV narrower than the measured one.", "Coordinates of k are in the reciprocal axes of the conventional cell.", "The remaining notes are on the crystal's structure and ground state.", "Without spin–orbit coupling, the gap in r²SCAN+rVV10 of a halide of Tl or Pb is typically about 10% too narrow."], "caution": "Some of these results are doubtful; see the notes after them.", "structure": {"cell": {"a": 4.682, "b": 7.351, "c": 7.562, "alpha": 106.57, "beta": 102.34, "gamma": 90.37}, "sites": [["Pb", "2i", 0.1668, 0.3529, 0.295], ["Sb", "2i", 0.352, 0.1832, 0.7824], ["F", "2i", 0.049, 0.0551, 0.8398], ["F", "2i", 0.1124, 0.1857, 0.5456], ["F", "2i", 0.2093, 0.4188, 0.8987], ["F", "2i", 0.2809, 0.5641, 0.5916], ["F", "2i", 0.3458, 0.6858, 0.2743], ["F", "2i", 0.4126, 0.8016, 0.976], ["F", "2i", 0.4838, 0.9458, 0.6688]], "relaxed_in": "r²SCAN+rVV10", "starting_structure": "a calculated one from the Materials Project"}, "values": {"refractive_index_at_long_wavelengths": 1.64, "electronic_permittivity": 2.68, "refractive_index_at_589_nm": 1.66, "refractive_index_at_589_nm_by_polarisation": {"at 24° from b": 1.64, "at 46° from a": 1.66, "at 42° from c": 1.67}, "birefringence_at_long_wavelengths": 0.022, "birefringence_at_589_nm": 0.023, "abbe_number": 51, "onset_of_direct_absorption_at_1_per_μm_eV": 5.9, "onset_above_band_gap_eV": 0.38, "onset_of_direct_absorption_at_10_per_μm_eV": 6.36, "direct_absorption_at_589_nm_per_μm": 0, "efficiency_of_an_ideal_solar_cell_0.5_μm_thick_by_direct_absorption_percent": 0.0}, "ground_state": {"method": "r²SCAN+rVV10", "program": "dft", "energy_above_hull_meV_per_atom": 0, "magnetic_order": "none"}, "notes_on_the_results": {"notes": ["Every transition is moved up by 0.95 eV, which makes the least direct gap 5.59 eV, as in HSE06. The band gap in HSE06 is 5.52 eV, and without phonons nothing is absorbed between the two.", "The transition across r²SCAN+rVV10's least direct gap, at the zone-boundary point k = (0, 0.5, −0.5), is forbidden or nearly so: its Kane energy 2|p|²/m is under 0.01 eV. The first transition at that point whose mean Kane energy is 1 eV or more lies 0.59 eV higher.", "Direct absorption that is under 1 per μm, but can still matter in a thick piece, begins at the least direct gap of 5.59 eV.", "Some polarisation reaches 1 per μm at 5.69 eV, and at 6.20 eV all of them do, a spread of 0.51 eV. The first polarisation lies at 36° from c and the last at 23° from a, 81° apart. In between, the strongest absorption falls back to 1.6 per μm, at 5.92 eV.", "Up to 13 eV, the mean ε₂, smoothed, has peaks of 1.2 at 6.5 eV, 4.5 at 8.1 eV, 3.7 at 9.6 eV and 3.0 at 11.2 eV.", "Spin–orbit coupling, which is left out, narrows the least direct gap by 0.08 eV, and may move the onsets by as much."]}, "run_times": {"this_property": ["HSE06 single point with band energies (18 atoms, 24 k-points, bands at 5 k-points): 28 s on 16 vCPUs (Intel Xeon).", "r²SCAN+rVV10 single point with independent-particle optics, 2 runs (18 atoms, 72 k-points): 20 s (1 k-point for the optics, 34 empty bands) and 4.2 min (53 empty bands) on 16 vCPUs (AMD EPYC).", "Together these used 80 vCPU-minutes."]}}